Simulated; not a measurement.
{"material": "Ag(111) on TiSi(210) (FeB structure)", "family": "metal films on silicides and a germanide", "design": {"metal": "Ag(111)", "substrate": "TiSi(210)"}, "interface": "Ag(111) on TiSi(210) (FeB structure)", "metal_structure": "fcc", "model": "A clean film on a clean face, at 0 K. It is strained to a common cell with at least six of its atoms to a layer, and never to a smaller one or a multiple of that, even where the two lattices match, so it usually meets the face at many different sites. The work of adhesion is the work to part them, or twice the metal's surface energy if that is less. The contact angle follows from it by the Young–Dupré equation.", "method": "r²SCAN+rVV10 with PAW at 450 eV, in the DFT code. The learned potential PET-MAD searched for the face's reconstruction and the film's placing, and DFT relaxed the lowest that it found, with the ceramic's lower half held and the film's outer layers rigid. There is no dipole correction. Each material's crystal and surface energy, and an insulator's band edges, were calculated once beforehand, and aren't among this design's timed runs.", "check_against_measurements": {"summary": "No measurement of wetting was found for these crystals, so the values are unchecked. On insulating oxides and halides, the same method's changes were 0.73 J/m² off, against 0.84 for predicting none.", "properties": {}}, "work_of_adhesion_J_per_m2": 1.95, "work_to_part_J_per_m2": 1.95, "work_to_part_before_sides_relax_J_per_m2": 2.09, "work_to_part_by_PET_MAD_J_per_m2": 1.63, "given_back_as_sides_relax_J_per_m2": {"film": 0.09, "ceramic": 0.05}, "contact_angle_degrees": 55, "metal_surface_energy_J_per_m2": 1.24, "ceramic_surface_energy_mean_of_both_faces_J_per_m2": 1.82, "first_layer_above_highest_ceramic_atom_angstrom": 2.04, "first_layer_to_nearest_ceramic_atom": {"Ag–Si": {"least_angstrom": 2.44, "mean_angstrom": 2.75, "film_atoms": 14, "film_atoms_near_the_least": 9, "near_means_within_angstrom": 0.35}, "Ag–Ti": {"least_angstrom": 2.73, "mean_angstrom": 2.99, "film_atoms": 14, "film_atoms_near_the_least": 10, "near_means_within_angstrom": 0.35}}, "in_the_top_angstrom_of_a_cell_of_the_bare_face": "4 Si and 4 Ti", "area_angstrom2": 97.0, "film_principal_strains": [-0.0019, -0.0349], "angle_as_laid_between_film_shortest_in_plane_bond_and_face_shortest_repeat_degrees": 29.2, "k_mesh": [5, 2, 1], "crystals": ["TiSi is indexed in Pnma, with a = 6.490 Å, b = 3.627 Å, c = 4.982 Å, as DFT relaxed it. It started from the Materials Project's entry mp-7092, which PET-MAD relaxed first."], "structure_relaxed_by_PET_MAD": {"cell_angstrom": [[0.0, 4.982, 0.0], [-19.469, 0.0, 0.0], [0.0, 0.0, 28.623]], "elements": ["Si", "Si", "Si", "Si", "Ti", "Ti", "Ti", "Ti", "Ti", "Ti", "Ti", "Ti", "Si", "Si", "Si", "Si", "Si", "Si", "Si", "Si", "Ti", "Ti", "Ti", "Ti", "Ti", "Ti", "Ti", "Ti", "Si", "Si", "Si", "Si", "Si", "Si", "Si", "Si", "Ti", "Ti", "Ti", "Ti", "Ti", "Ti", "Ti", "Ti", "Si", "Si", "Si", "Si", "Si", "Si", "Si", "Si", "Ti", "Ti", "Ti", "Ti", "Ti", "Ti", "Ti", "Ti", "Si", "Si", "Si", "Si", "Ag", "Ag", "Ag", "Ag", "Ag", "Ag", "Ag", "Ag", "Ag", "Ag", "Ag", "Ag", "Ag", "Ag", "Ag", "Ag", "Ag", "Ag", "Ag", "Ag", "Ag", "Ag", "Ag", "Ag", "Ag", "Ag", "Ag", "Ag", "Ag", "Ag", "Ag", "Ag", "Ag", "Ag", "Ag", "Ag", "Ag", "Ag", "Ag", "Ag", "Ag", "Ag", "Ag", "Ag", "Ag", "Ag", "Ag", "Ag", "Ag", "Ag", "Ag", "Ag", "Ag", "Ag", "Ag", "Ag"], "positions_angstrom": [[-8.055, 0.749, 5.5], [-17.789, 0.749, 5.5], [-3.188, 1.74, 5.5], [-12.922, 1.74, 5.5], [-5.55, 0.601, 5.908], [-15.284, 0.601, 5.908], [-0.683, 1.888, 5.908], [-10.418, 1.888, 5.908], [-7.527, 3.137, 6.324], [-17.261, 3.137, 6.324], [-2.659, 4.334, 6.324], [-12.394, 4.334, 6.324], [-0.09, 4.316, 6.177], [-9.824, 4.316, 6.177], [-4.957, 3.154, 6.176], [-14.692, 3.154, 6.176], [-1.02, 0.675, 8.049], [-10.755, 0.675, 8.049], [-5.888, 1.815, 8.049], [-15.622, 1.815, 8.049], [-3.328, 1.853, 8.169], [-13.062, 1.853, 8.169], [-8.194, 0.637, 8.169], [-17.929, 0.637, 8.169], [-0.454, 3.131, 8.676], [-10.189, 3.131, 8.676], [-5.322, 4.342, 8.676], [-15.056, 4.342, 8.676], [-2.758, 4.26, 8.822], [-12.492, 4.26, 8.822], [-7.625, 3.213, 8.822], [-17.359, 3.213, 8.822], [-8.543, 1.738, 10.471], [-18.287, 1.756, 10.454], [-3.683, 0.755, 10.443], [-13.418, 0.73, 10.458], [-5.994, 1.871, 10.642], [-15.733, 1.853, 10.625], [-1.132, 0.641, 10.639], [-10.859, 0.598, 10.636], [-3.088, 3.147, 11.13], [-12.826, 3.116, 11.136], [-7.96, 4.325, 11.166], [-17.696, 4.344, 11.117], [-5.401, 4.308, 11.242], [-15.14, 4.275, 11.222], [-0.538, 3.188, 11.226], [-10.273, 3.15, 11.242], [-1.422, 1.834, 13.085], [-11.196, 1.748, 13.026], [-6.311, 0.702, 13.058], [-16.041, 0.678, 12.996], [-8.638, 1.85, 13.022], [-18.337, 1.903, 12.991], [-3.748, 0.671, 12.956], [-13.487, 0.549, 12.988], [-5.705, 3.124, 13.443], [-15.536, 3.096, 13.41], [-0.881, 4.402, 13.386], [-10.646, 4.3, 13.431], [-3.183, 3.246, 13.738], [-13.03, 3.086, 13.766], [-8.093, 4.267, 13.818], [-17.858, 4.352, 13.726], [-1.205, 8.295, 15.975], [0.21, 5.828, 15.782], [-4.027, 8.369, 16.061], [-2.575, 5.825, 15.734], [-6.777, 8.401, 16.035], [-5.378, 5.905, 15.654], [-9.521, 8.52, 15.976], [-8.163, 5.986, 15.921], [-12.266, 8.724, 16.048], [-10.926, 6.165, 15.693], [-15.053, 8.597, 16.067], [-13.699, 6.186, 15.896], [-17.866, 8.32, 15.994], [-16.442, 5.98, 15.646], [-1.202, 5.097, 18.275], [0.195, 7.572, 18.356], [-3.989, 5.12, 18.304], [-2.591, 7.57, 18.378], [-6.767, 5.128, 18.326], [-5.389, 7.58, 18.377], [-9.565, 5.156, 18.333], [-8.174, 7.617, 18.388], [-12.33, 5.215, 18.373], [-10.938, 7.646, 18.331], [-15.111, 5.193, 18.35], [-13.705, 7.68, 18.403], [-17.878, 5.117, 18.288], [-16.493, 7.611, 18.348], [-1.212, 6.751, 20.77], [0.178, 4.26, 20.77], [-3.994, 6.751, 20.77], [-2.603, 4.26, 20.77], [-6.775, 6.751, 20.77], [-5.384, 4.26, 20.77], [-9.556, 6.751, 20.77], [-8.165, 4.26, 20.77], [-12.337, 6.751, 20.77], [-10.947, 4.26, 20.77], [-15.118, 6.751, 20.77], [-13.728, 4.26, 20.77], [-17.9, 6.751, 20.77], [-16.509, 4.26, 20.77], [-1.212, 8.411, 23.123], [0.178, 5.92, 23.123], [-3.994, 8.411, 23.123], [-2.603, 5.92, 23.123], [-6.775, 8.411, 23.123], [-5.384, 5.92, 23.123], [-9.556, 8.411, 23.123], [-8.165, 5.92, 23.123], [-12.337, 8.411, 23.123], [-10.947, 5.92, 23.123], [-15.118, 8.411, 23.123], [-13.728, 5.92, 23.123], [-17.9, 8.411, 23.123], [-16.509, 5.92, 23.123]]}, "structure_relaxed_by_DFT": {"cell_angstrom": [[0.0, 4.982, 0.0], [-19.469, 0.0, 0.0], [0.0, 0.0, 28.623]], "elements": ["Si", "Si", "Si", "Si", "Ti", "Ti", "Ti", "Ti", "Ti", "Ti", "Ti", "Ti", "Si", "Si", "Si", "Si", "Si", "Si", "Si", "Si", "Ti", "Ti", "Ti", "Ti", "Ti", "Ti", "Ti", "Ti", "Si", "Si", "Si", "Si", "Si", "Si", "Si", "Si", "Ti", "Ti", "Ti", "Ti", "Ti", "Ti", "Ti", "Ti", "Si", "Si", "Si", "Si", "Si", "Si", "Si", "Si", "Ti", "Ti", "Ti", "Ti", "Ti", "Ti", "Ti", "Ti", "Si", "Si", "Si", "Si", "Ag", "Ag", "Ag", "Ag", "Ag", "Ag", "Ag", "Ag", "Ag", "Ag", "Ag", "Ag", "Ag", "Ag", "Ag", "Ag", "Ag", "Ag", "Ag", "Ag", "Ag", "Ag", "Ag", "Ag", "Ag", "Ag", "Ag", "Ag", "Ag", "Ag", "Ag", "Ag", "Ag", "Ag", "Ag", "Ag", "Ag", "Ag", "Ag", "Ag", "Ag", "Ag", "Ag", "Ag", "Ag", "Ag", "Ag", "Ag", "Ag", "Ag", "Ag", "Ag", "Ag", "Ag", "Ag", "Ag"], "positions_angstrom": [[-8.055, 0.749, 5.5], [-17.789, 0.749, 5.5], [-3.188, 1.74, 5.5], [-12.922, 1.74, 5.5], [-5.55, 0.601, 5.908], [-15.284, 0.601, 5.908], [-0.683, 1.888, 5.908], [-10.418, 1.888, 5.908], [-7.527, 3.137, 6.324], [-17.261, 3.137, 6.324], [-2.659, 4.334, 6.324], [-12.394, 4.334, 6.324], [-0.09, 4.316, 6.177], [-9.824, 4.316, 6.177], [-4.957, 3.154, 6.176], [-14.692, 3.154, 6.176], [-1.02, 0.675, 8.049], [-10.755, 0.675, 8.049], [-5.888, 1.815, 8.049], [-15.622, 1.815, 8.049], [-3.328, 1.853, 8.169], [-13.062, 1.853, 8.169], [-8.194, 0.637, 8.169], [-17.929, 0.637, 8.169], [-0.454, 3.131, 8.676], [-10.189, 3.131, 8.676], [-5.322, 4.342, 8.676], [-15.056, 4.342, 8.676], [-2.758, 4.26, 8.822], [-12.492, 4.26, 8.822], [-7.625, 3.213, 8.822], [-17.359, 3.213, 8.822], [-8.575, 1.746, 10.458], [-18.32, 1.774, 10.448], [-3.714, 0.74, 10.432], [-13.449, 0.718, 10.449], [-6.02, 1.873, 10.647], [-15.759, 1.852, 10.624], [-1.156, 0.653, 10.634], [-10.885, 0.601, 10.638], [-3.141, 3.138, 11.106], [-12.876, 3.105, 11.108], [-8.009, 4.333, 11.145], [-17.746, 4.363, 11.102], [-5.446, 4.316, 11.242], [-15.184, 4.276, 11.221], [-0.583, 3.193, 11.224], [-10.317, 3.144, 11.242], [-1.482, 1.841, 13.067], [-11.263, 1.744, 13.006], [-6.377, 0.707, 13.046], [-16.108, 0.692, 12.967], [-8.708, 1.842, 13.003], [-18.405, 1.921, 12.983], [-3.813, 0.687, 12.943], [-13.56, 0.557, 12.975], [-5.75, 3.136, 13.438], [-15.589, 3.113, 13.418], [-0.926, 4.408, 13.382], [-10.69, 4.292, 13.436], [-3.226, 3.272, 13.708], [-13.076, 3.099, 13.743], [-8.133, 4.246, 13.807], [-17.909, 4.365, 13.713], [-1.203, 8.276, 15.95], [0.212, 5.815, 15.744], [-4.036, 8.326, 16.007], [-2.586, 5.797, 15.714], [-6.789, 8.398, 16.01], [-5.382, 5.872, 15.604], [-9.528, 8.542, 15.936], [-8.165, 5.999, 15.858], [-12.276, 8.749, 15.983], [-10.924, 6.185, 15.684], [-15.055, 8.6, 16.047], [-13.704, 6.203, 15.847], [-17.854, 8.301, 15.928], [-16.443, 5.965, 15.611], [-1.199, 5.104, 18.212], [0.2, 7.583, 18.294], [-3.99, 5.123, 18.228], [-2.592, 7.574, 18.328], [-6.767, 5.145, 18.262], [-5.386, 7.596, 18.318], [-9.557, 5.173, 18.268], [-8.174, 7.629, 18.334], [-12.327, 5.231, 18.296], [-10.936, 7.668, 18.264], [-15.104, 5.211, 18.291], [-13.693, 7.695, 18.344], [-17.871, 5.131, 18.217], [-16.493, 7.629, 18.29], [-1.205, 6.751, 20.668], [0.186, 4.26, 20.668], [-3.986, 6.751, 20.668], [-2.596, 4.26, 20.668], [-6.768, 6.751, 20.668], [-5.377, 4.26, 20.668], [-9.549, 6.751, 20.668], [-8.158, 4.26, 20.668], [-12.33, 6.751, 20.668], [-10.94, 4.26, 20.668], [-15.111, 6.751, 20.668], [-13.721, 4.26, 20.668], [-17.893, 6.751, 20.668], [-16.502, 4.26, 20.668], [-1.205, 8.411, 23.021], [0.186, 5.92, 23.021], [-3.986, 8.411, 23.021], [-2.596, 5.92, 23.021], [-6.768, 8.411, 23.021], [-5.377, 5.92, 23.021], [-9.549, 8.411, 23.021], [-8.158, 5.92, 23.021], [-12.33, 8.411, 23.021], [-10.939, 5.92, 23.021], [-15.111, 8.411, 23.021], [-13.721, 5.92, 23.021], [-17.892, 8.411, 23.021], [-16.502, 5.92, 23.021]]}, "run_times": ["search of a film's placings with PET-MAD (120 atoms): 54 s on 16 vCPUs (AMD EPYC).", "r²SCAN+rVV10 relaxation of a slab, 5 runs (56 to 120 atoms): 69 to 229 s each on 16 vCPUs (AMD EPYC)."]}